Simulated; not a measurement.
{"step": "acac* → CH3CCHC(CH3)O* + O*", "abbreviations": {"acac": "acetylacetonate, C5H7O2"}, "face": "IrAl(110)", "about": "Part of a network of reactions for the thermal atomic layer deposition of IrAl on itself. The slab was cut from the crystal at rev-vdW-DF2's lattice (a = 3.006 Å), and is 6.5 Å thick, with its lowest 50% of atoms held and Al and Ir outermost. In rev-vdW-DF2 it had the lowest surface energy, by only 1 to 3%, of 8 endings of 5 low-index faces that aren't polar, each in its smallest cell, at chemical potentials midway between those of the film's equilibria with its two neighbouring solids. In rev-vdW-DF2's tests of this slab with Cl, CO and an adatom, a finer k-mesh than the energies' moved an energy of adsorption by up to 0.04 eV (2.2%), a wider cell (where the site was the same) by 0.02 eV (1.0%), and more held layers by 0.08 eV (4.1%), where the percentages are of those energies' mean size.", "method": "Plane-wave PAW DFT in our DFT code. rev-vdW-DF2 made the structures and vibrations, from starts that learned potentials proposed, and r²SCAN+rVV10, optB88-vdW and RPBE are single points on those structures. optB88-vdW is close kin to rev-vdW-DF2, so their agreement shows little, and RPBE has no dispersion, so it binds large fragments too weakly. A star marks what is adsorbed. Each fragment is alone in its cell on a clean face, where a film that grows is crowded and rough. Energies are electronic, with no zero-point energy unless they say so. The slab is Al32Ir32, with its lowest 32 atoms held, in a cell of 1.02 nm² by 25 Å, with a dipole correction. Its k-mesh is 2×2 shifted for structures and 3×3 for energies, which are extrapolated from a Gaussian smearing of 0.2 eV. Each energy had a search for lower electronic states. rev-vdW-DF2's also tested for a magnet, and the other methods have spin only where it found one. Wavenumbers are with the slab held still, so by the reduced mass the stretch of a bond to one of its atoms is too low, by up to about half where that atom is much the lighter. Reactants and products are each at their lowest found, and apart, from runs that aren't among those timed here. Atoms count as bonded within 1.22 times the sum of their covalent radii plus 0.1 Å, and hollows of different stacking aren't told apart.", "search": "The learned potential PET-MAD began 18 scans and 40 guesses with the bonds half made, and refined the lowest, which it also tried at 24 other places. Another learned potential climbed from 32 copies of the lowest tops. DFT tried 2 of the lowest paths, and a lower one may exist. Moves between sites and conformers are taken to be faster than the step. One calculator jumped between all these structures, which is the likely cause of any warning on its trajectory's energy.", "known_errors": ["Against 15 barriers of small molecules on Ru, Rh, Ir and NiAl, derived from measurements (three are those of functionals that match molecular beams, one of them RPBE), the mean absolute error was 0.41 eV (46% of the mean size) in rev-vdW-DF2, 0.50 (55%) in r²SCAN+rVV10, 0.35 (39%) in optB88-vdW and 0.16 (18%) in RPBE. On average rev-vdW-DF2 put the 7 from the gas 0.56 eV (77%) too low, the 5 splittings on the surface 0.29 eV (31%) too low and the 3 recombinations 0.28 eV (22%) too high. In rev-vdW-DF2, 29 differences between them of over 0.2 eV (0.87 on average) were 58% off, and 86% had the right sign. So rev-vdW-DF2 missed our pass mark (0.2 eV and 25%, with differences under 50% off and 85% right in sign). RPBE met it. Trends between faces are barely tested. No measured case had a halogen, a precursor or a large ligand, or was on Mo or a silicide.", "A random 162 steps were searched again on PET-MAD alone, about three times as hard and from another seed. In rev-vdW-DF2 its top was over 0.1 eV lower (about 14% of a typical barrier) in 24, and that much higher in 11. Only 10 of the lower ones were converged saddles that lead to the products, and those were at most 0.5 eV lower.", "As a test of the program alone, VASP made r²SCAN+rVV10 single points on the same structures for 1099 steps of smaller fragments without spin. Its barriers differed from our DFT code's by a mean 0.004 eV (0.6% of their mean size), and by at most 0.03."], "outcome": "The top is a saddle that was converged on DFT's forces, with a negative curvature along its mode. DFT relaxations from its two sides gave the structures before and after it. Those could stop at 0.05 eV/Å, so either may be a shelf and no true minimum.", "top_above_the_reactants_eV": {"rev-vdW-DF2": 0.33, "r²SCAN+rVV10": 0.38, "optB88-vdW": 0.25, "RPBE": 0.42, "range": "0.17 eV, 49% of their mean size (0.13 eV without RPBE)"}, "reaction_energy_eV": {"rev-vdW-DF2": -0.26, "r²SCAN+rVV10": -0.3, "optB88-vdW": -0.31, "RPBE": -0.28, "range": "0.05 eV, 17% of their mean size (0.05 eV without RPBE)", "signs": "agree"}, "rates": {"about": "By transition-state theory, at kT/h over the highest in free energy of the top and the two sides, with no tunnelling, diffusion or count of equivalent paths. Where two fragments meet, a constant is per site, and is to be multiplied by both coverages. The adsorbate's atoms vibrate harmonically on a rigid slab, with imaginary modes and those under 50 cm⁻¹ raised to that, which understates the entropy of what is loosely bound.", "°C": [200, 300, 400], "forward": {"rev-vdW-DF2_zero_point_change_to_the_top_eV": -0.06, "rev-vdW-DF2_prefactor_over_the_top_at_300_°C_per_s": "3.6e+12", "log10_rate_constant_per_s": {"rev-vdW-DF2": [9.6, 10.2, 10.6], "r²SCAN+rVV10": [9.1, 9.8, 10.2], "optB88-vdW": [10.5, 10.9, 11.2], "RPBE": [8.7, 9.4, 9.9], "range": [1.8, 1.5, 1.3], "range_without_RPBE": [1.4, 1.1, 1.0]}}, "backward": {"rev-vdW-DF2_zero_point_change_to_the_top_eV": 0.0, "rev-vdW-DF2_prefactor_over_the_top_at_300_°C_per_s": "1.2e+12", "log10_rate_constant_per_s": {"rev-vdW-DF2": [5.7, 6.8, 7.6], "r²SCAN+rVV10": [4.8, 6.1, 7.0], "optB88-vdW": [6.1, 7.1, 7.9], "RPBE": [4.6, 5.9, 6.8], "range": [1.5, 1.2, 1.1], "range_without_RPBE": [1.3, 1.0, 0.9]}}}, "in_rev-vdW-DF2": {"apart": {"acac*": "C to 1 Ir (×2); O to 1 Al and 1 Ir; O to 1 Al", "CH3CCHC(CH3)O*": "C to 1 Ir (×3); O to 1 Al", "O*": "O to 2 Al and 1 Ir"}, "along_the_path": {"before": {"eV_against_the_top_on_the_structures_mesh": -0.21, "parting_C5–O6_Å": 1.49, "bonded": "C to 1 Ir (×3); O to 2 Al; O to 1 Al"}, "top": {"eV_against_the_top_on_the_structures_mesh": 0.0, "parting_C5–O6_Å": 1.87, "bonded": "C to 1 Ir (×3); O to 2 Al; O to 1 Al"}, "after": {"eV_against_the_top_on_the_structures_mesh": -0.58, "parting_C5–O6_Å": 2.85, "bonded": "C to 1 Ir (×3); O to 2 Al and 1 Ir; O to 1 Al"}}, "at_the_top": {"bonds_to_the_slab_Å": {"C5–Ir(s)": [2.03], "O6–Al(s)": [1.86, 1.89], "C7–Ir(s)": [2.24], "C9–Ir(s)": [2.32], "O14–Al(s)": [1.81]}, "own_bonds_Å": {"C1–C5": 1.5, "C5–C7": 1.49, "C7–C9": 1.46, "C9–C10": 1.51, "C9–O14": 1.35}, "bader_charge_e": -2.05, "bader_charges_e": {"C1": 0.04, "C5": -0.01, "O6": -1.35, "C7": -0.17, "C9": 0.55, "C10": 0.04, "O14": -1.3}, "work_function_eV": {"clean": 5.22, "with_it": 4.66}, "d_band_centre_of_the_bonded_atoms_when_clean_eV": -1.69, "largest_move_of_a_slab_atom_Å": 0.45, "wavenumbers_cm-1": "376i 118 121 150 184 190 253 263 275 305 341 369 432 464 490 534 599 612 822 906 914 955 988 1003 1071 1133 1158 1247 1311 1335 1354 1408 1411 1417 1430 2911 2925 2973 2975 2992 3008 3036", "structure_Å": "C1 0.00 0.00 2.88; H2 -0.77 0.14 3.65; H3 0.75 -0.72 3.27; H4 0.52 0.95 2.68; C5 -0.57 -0.60 1.64; O6 -1.85 0.68 1.14; C7 -1.42 -1.81 1.85; H8 -2.36 -1.66 2.40; C9 -0.79 -3.10 2.09; C10 -1.49 -4.06 3.02; H11 -1.18 -3.82 4.06; H12 -1.17 -5.10 2.83; H13 -2.58 -4.00 2.95; O14 0.56 -3.24 2.09; Ir(s) 0.31 -0.74 -0.19; Al(s) -0.76 1.76 0.04; Al(s) -2.58 -0.52 -0.08; Ir(s) -1.59 -2.95 -0.08; Al(s) 1.19 -3.10 0.40"}}, "run_times": ["a search for a fragment's poses with the learned potential PET-MAD (78 atoms): 433 s on 16 vCPUs (Intel Xeon).", "a search for a step's saddles with the learned potential PET-MAD (78 atoms): 916 s on 16 vCPUs (Intel Xeon).", "rev-vdW-DF2 search for a saddle and its ends in our DFT code, with the learned potential PET-MAD choosing the steps (78 atoms): 874 s on 16 vCPUs (Intel Xeon).", "rev-vdW-DF2 relaxation of a slab in our DFT code (64 atoms): 18 s on 16 vCPUs (AMD EPYC).", "rev-vdW-DF2 single point on a slab in our DFT code, with a search for lower electronic states, 3 runs (64 to 78 atoms): 13 to 182 s each on 16 vCPUs (AMD EPYC).", "r²SCAN+rVV10 single point on a slab in our DFT code, with a search for lower electronic states, 2 runs (64 to 78 atoms): 79 to 138 s each on 16 vCPUs (AMD EPYC, Intel Xeon).", "optB88-vdW single point on a slab in our DFT code, with a search for lower electronic states, 2 runs (64 to 78 atoms): 30 to 57 s each on 16 vCPUs (AMD EPYC, Intel Xeon).", "RPBE single point on a slab in our DFT code, with a search for lower electronic states, 2 runs (64 to 78 atoms): 19 to 45 s each on 16 vCPUs (AMD EPYC, Intel Xeon).", "searches for saddles and their ends with a learned potential, and not DFT (78 atoms): 26 s on one shared H100.", "rev-vdW-DF2 force constants of an adsorbate by finite differences in our DFT code, 3 runs (78 atoms): 289 to 605 s each on 16 vCPUs (AMD EPYC, Intel Xeon)."]}